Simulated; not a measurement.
{"material": "monolayer GaSe on graphite", "family": "contacts to monolayer semiconductors", "design": {"channel": "GaSe", "contact": "graphite", "face": null}, "system": "monolayer GaSe on graphite", "channel": "GaSe", "contact": "graphite", "contact_structure": "Bernal", "contact_face": "(0001)", "method": "One unstrained sheet on a slab of the contact, relaxed in r²SCAN+rVV10 by our DFT code, with 0.1 eV of Gaussian smearing, from a structure that the learned potential PET-MAD had chosen and relaxed. The free sheet's HSE06 band edges, with spin–orbit shifts from r²SCAN in VASP, are placed by the electrostatic potential at the sheet's innermost atoms. The values are the cells' weighted mean.", "check_against_measurements": {"summary": "Against published spectra of 18 monolayers on clean conductors (such as those of Bruix et al.), hole barriers were 0.20 eV off (root mean square, and 0.64 at worst), and the change from one channel to another 0.13 eV off, while three monolayer transistors' electron barriers (Xing et al. and Liu et al.) were 0.16 to 0.63 eV under the calculated ones. The change from one contact to another is much less sure: in those spectra it was 0.23 eV off, no better than predicting no change (0.20), and in devices, mostly of thicker flakes that were calculated as one sheet, it was 0.34 eV off against 0.42, a gain that rests on one laboratory's series, with only 5 of 14 large calculated changes measured at half their size or more. One more measured contact gave no result, as its relaxation didn't settle. A later comparison, with one spectrum each of MoSSe, WSSe, PtTe₂, phosphorene, arsenene and PbI₂ (such as that of Sakano et al.), was worse: their hole barriers were 0.38 eV off (0.73 for phosphorene), and a change of channel 0.41 eV, against 0.73 for predicting none. Beyond those, only the dichalcogenides of Mo and W, PtSe₂, InSe and GaSe were compared. The other properties, the metallic compounds and most of the other contacts weren't.", "properties": {"electron barrier": {"bar": "missed, with an error of 0.23 eV in a change of contact in spectra, against 0.20 for predicting no change, though it met the bar in devices and, over all the spectra, for a change of channel", "least_change_taken_as_resolved": "0.45 eV"}, "hole barrier": {"bar": "missed, with an error of 0.23 eV in a change of contact in spectra, against 0.20 for predicting no change, though it met the bar in devices and, over all the spectra, for a change of channel", "least_change_taken_as_resolved": "0.45 eV"}}, "failed": {"a barrier's change between two contacts, against spectra": "an error in a change of 0.23 eV, against a bar of 0.40 and 0.20 for predicting no change, though it beat that against devices"}}, "limits": "This is an ideal, clean and static contact to an undoped sheet, unlike a metal that is evaporated straight onto one. The free sheet's edges are moved rigidly, which leaves out the contact's screening of the gap and the mixing of their states. Barriers read from transistors can be far lower. Only pure Fe, Co and Ni have spin, and no charge density wave is looked for, though a contact's free top layer can relax into one. The sheet can shift one thin slab's work function by up to about 0.3 eV.", "definitions": "The electron barrier is the sheet's conduction edge less the Fermi level, and the hole barrier the Fermi level less its valence edge. The spacing is between the two facing planes of atoms. The work of separation parts the two without letting either relax.", "free_sheet": {"structure": "GaSe type", "lattice_A": [3.75, 3.75], "ionisation_energy_eV": 6.312, "electron_affinity_eV": 3.324}, "values": {"electron_barrier_eV": 1.21, "hole_barrier_eV": 1.777, "work_function_of_slab_underside_eV": 4.315, "vacuum_level_change_on_adding_sheet_eV": 0.224, "rigid_work_of_separation_J_per_m2": 0.28, "spacing_between_outer_planes_A": 3.485}, "cells": [{"contact_thickness": "3 layers", "contact_strains": [-0.0, -0.0], "area_A2": 36.54, "weight": 1, "values": {"electron_barrier_eV": 1.21, "hole_barrier_eV": 1.777, "work_function_of_slab_underside_eV": 4.315, "vacuum_level_change_on_adding_sheet_eV": 0.224, "rigid_work_of_separation_J_per_m2": 0.28, "spacing_between_outer_planes_A": 3.485}, "largest_force_eV_per_A": 0.005, "structure_from_learned_potential": {"cell_A": [[-0.0, 6.496, 0.0], [-5.625, -3.248, 0.0], [0.0, 0.0, 29.582]], "symbols": ["Ga", "Ga", "Se", "Se", "Ga", "Ga", "Se", "Se", "Ga", "Ga", "Se", "Se", "C", "C", "C", "C", "C", "C", "C", "C", "C", "C", "C", "C", "C", "C", "C", "C", "C", "C", "C", "C", "C", "C", "C", "C", "C", "C", "C", "C", "C", "C", "C", "C", "C", "C", "C", "C", "C", "C", "C", "C", "C", "C"], "positions_A": [[-4.293, 0.302, 21.408], [-4.295, 0.299, 18.968], [-4.296, 2.469, 22.574], [-4.3, 2.466, 17.811], [-0.549, 0.3, 21.406], [-0.555, 0.297, 18.964], [-0.546, 2.468, 22.572], [-0.549, 2.468, 17.815], [-2.422, 3.554, 21.407], [-2.427, 3.554, 18.967], [-2.42, 5.717, 22.582], [-2.428, 5.713, 17.794], [0.028, 0.052, 14.24], [-0.775, 2.371, 14.237], [-2.383, 0.516, 14.244], [-3.99, -1.341, 14.248], [-1.579, 4.691, 14.244], [-3.186, 2.835, 14.24], [-4.794, 0.979, 14.242], [-4.526, 2.371, 14.237], [-5.329, -1.805, 14.242], [-1.311, -0.412, 14.243], [-2.918, 4.227, 14.247], [-0.508, 3.763, 14.241], [-2.115, 1.907, 14.241], [-3.722, 0.051, 14.248], [0.0, 0.0, 10.664], [-0.804, 2.32, 10.664], [-2.411, 0.464, 10.664], [-4.018, -1.392, 10.664], [-1.607, 4.64, 10.664], [-3.214, 2.784, 10.664], [-4.822, 0.928, 10.664], [-0.268, 5.104, 10.664], [-1.072, 0.928, 10.664], [-2.679, -0.928, 10.664], [-4.286, 3.712, 10.664], [-1.875, 3.248, 10.664], [-3.482, 1.392, 10.664], [-5.09, -0.464, 10.664], [0.0, 0.0, 7.0], [-0.804, 2.32, 7.0], [-2.411, 0.464, 7.0], [-4.018, -1.392, 7.0], [-1.607, 4.64, 7.0], [-3.214, 2.784, 7.0], [-4.822, 0.928, 7.0], [-4.554, 2.32, 7.0], [-5.358, -1.856, 7.0], [-1.339, -0.464, 7.0], [-2.947, 4.176, 7.0], [-0.536, 3.712, 7.0], [-2.143, 1.856, 7.0], [-3.75, 0.0, 7.0]]}, "structure_after_dft": {"cell_A": [[-0.0, 6.496, 0.0], [-5.625, -3.248, 0.0], [0.0, 0.0, 29.582]], "symbols": ["Ga", "Ga", "Se", "Se", "Ga", "Ga", "Se", "Se", "Ga", "Ga", "Se", "Se", "C", "C", "C", "C", "C", "C", "C", "C", "C", "C", "C", "C", "C", "C", "C", "C", "C", "C", "C", "C", "C", "C", "C", "C", "C", "C", "C", "C", "C", "C", "C", "C", "C", "C", "C", "C", "C", "C", "C", "C", "C", "C"], "positions_A": [[-4.293, 0.301, 21.137], [-4.293, 0.3, 18.706], [-4.295, 2.467, 22.295], [-4.293, 2.467, 17.548], [-0.546, 0.301, 21.136], [-0.547, 0.301, 18.704], [-0.544, 2.466, 22.296], [-0.543, 2.468, 17.546], [-2.419, 3.551, 21.137], [-2.418, 3.552, 18.706], [-2.419, 5.715, 22.3], [-2.421, 5.714, 17.54], [0.018, 0.04, 14.057], [-0.786, 2.36, 14.052], [-2.392, 0.504, 14.063], [-4.0, -1.352, 14.067], [-1.589, 4.68, 14.062], [-3.196, 2.824, 14.057], [-4.804, 0.969, 14.059], [-4.536, 2.36, 14.053], [-5.34, -1.815, 14.059], [-1.321, -0.424, 14.061], [-2.928, 4.216, 14.065], [-0.518, 3.752, 14.056], [-2.125, 1.896, 14.057], [-3.732, 0.041, 14.067], [0.0, 0.0, 10.712], [-0.804, 2.32, 10.712], [-2.411, 0.464, 10.712], [-4.018, -1.392, 10.712], [-1.607, 4.64, 10.712], [-3.214, 2.784, 10.712], [-4.822, 0.928, 10.712], [-0.268, 5.104, 10.712], [-1.072, 0.928, 10.712], [-2.679, -0.928, 10.712], [-4.286, 3.712, 10.712], [-1.875, 3.248, 10.712], [-3.482, 1.392, 10.712], [-5.09, -0.464, 10.712], [0.0, 0.0, 7.358], [-0.804, 2.32, 7.358], [-2.411, 0.464, 7.358], [-4.018, -1.392, 7.358], [-1.607, 4.64, 7.358], [-3.214, 2.784, 7.358], [-4.822, 0.928, 7.358], [-4.554, 2.32, 7.358], [-5.358, -1.856, 7.358], [-1.339, -0.464, 7.358], [-2.947, 4.176, 7.358], [-0.536, 3.712, 7.358], [-2.143, 1.856, 7.358], [-3.75, 0.0, 7.358]]}}], "run_times": ["starting structure from the learned potential PET-MAD (54 atoms): 36 s on 16 vCPUs (Intel Xeon).", "r²SCAN+rVV10 relaxation in our DFT code (54 atoms): 225 s on 16 vCPUs (AMD EPYC).", "r²SCAN+rVV10 single point in our DFT code (54 atoms): 61 s on 16 vCPUs (AMD EPYC).", "r²SCAN+rVV10 single points on the whole and its two parts in our DFT code (54 atoms): 59 s on 16 vCPUs (AMD EPYC)."]}